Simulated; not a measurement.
{"material": "amorphous SiO₂/largely crystalline HfO₂ with an oxide layer of 75% Sn and 25% Mg", "family": "dipole layers between amorphous silica and largely crystalline hafnia", "design": {"dopant": "Sn", "codopant": "Mg", "share": 25}, "added_cations_1e14_per_cm2": {"Mg": 1.81, "Sn": 5.44}, "method": "Learned potentials made this structure. NEP89 quenched the two films, and PET-MAD relaxed them, and then, with every mass set to 25 u, melted the middle of the stack at 5000 K, held it at 3200 K for 4.5 ps, cooled it to 1400 K in 9 ps and then to 100 K, and relaxed it. r²SCAN at 500 eV (PAW, Γ point, dipole correction) then relaxed it for up to 12 steps, towards 0.12 eV/Å. Atoms tagged 0 stayed where the potentials put them, and those tagged 2 moved as one body. The undoped stacks' and crystalline oxides' values were calculated beforehand in the DFT code, with the same PAW files. A threshold shift is the vacuum step of a blank, which is the same stack with a layer of HfO₂, less this stack's.", "check_against_measurements": "This method missed its check: for six elements, differences between mean shifts were 0.32 V off, where 0.25 was allowed and predicting no change gives 0.44. That supports a large change's direction, and not its size. The other quantities are unchecked. No measured shift was compared for Sn.", "limits": "There is no silicon channel, gate metal or fixed charge, and the layer was put at the interface by hand. The potentials have no explicit long-range electrostatics. PET-MAD's energies favour large dipoles more than r²SCAN's do, so it probably exaggerates differences between layers. The slab's free faces can set its gap. The melt's height is fixed by an assumed volume for each oxide, which the added thickness mostly repeats.", "note": "This is one small glass. Its step scatters from glass to glass by 0.6 to 1.2 V, depending on the layer, so only the mean of many is a prediction. A state's shares are as the DFT code divides it among the atoms, and another division would give other shares.", "zero_of_the_shifts": "The blank only adds HfO₂ to HfO₂, which should shift nothing, yet its vacuum step lies 0.26 ± 0.05 V from that of the stack with no layer, for an unknown cause. So the zero of these shifts is unsure by about that much, and those from the blank were mostly more negative than the measured ones. This layer's mean shift is negative from the blank and positive from the stack with no layer, so the calculation doesn't show which way it moves a threshold.", "threshold_shift_of_all_cells_V": {"mean": -0.098, "standard_error": 0.077, "cells": 116, "mean_from_the_stack_with_no_layer": 0.179}, "r2SCAN": {"vacuum_step_hafnia_less_silica_eV": -0.257, "slab_gap_eV": 2.292, "highest_filled_state_shares": {"O": 0.95, "Si": 0.0, "Hf": 0.05, "Sn": 0.0, "Mg": 0.0}, "lowest_empty_state_shares": {"O": 0.6, "Si": 0.03, "Hf": 0.02, "Sn": 0.34, "Mg": 0.01}, "threshold_shift_V": -0.75, "largest_force_left_eV_per_angstrom": 0.109, "dopants": {"Mg": {"effective_coordination_number": 5.48, "oxygen_bond_angstrom": 2.141, "share_of_its_oxygens_on_Si": 0.0, "share_of_its_oxygens_on_Hf": 0.92}, "Sn": {"effective_coordination_number": 4.93, "oxygen_bond_angstrom": 2.035, "share_of_its_oxygens_on_Si": 0.27, "share_of_its_oxygens_on_Hf": 0.64}}, "Si_O_Si_bridges": 45, "oxygens_on_one_Si": 6, "O_O_bonds": 0}, "structure_from_the_learned_potentials": {"cell_angstrom": [10.5, 10.5, 29.0], "elements": "O Si O Si O O O O O O Si O Si O O O O Si O Si O O O Si O O Si O O O O Si Si Si O O Si O Si O O O O O O O Si Si Si O Si O Si Si O Si O O O O Si O Si Si O O O O O O Si O O Hf O O Hf Hf Hf Hf O Hf O O Hf O Hf Hf Hf Hf O Hf O O O Hf O O Hf Hf O O O O O O O O O O O Hf Hf O O O O O Hf O Hf Hf O Hf Hf O O O Hf O O O O O O O Hf O O O O O O O O Sn O O Sn O O O O O O Sn Sn O O O Sn O Sn O Mg Mg", "tags": "0111001110100100101001000110011000001110001100011101000001111011111110112112122221121222211112211221122221221212112122212112111222211211111212111111111111111111111111", "positions_angstrom": [[3.092, 1.121, 7.608], [0.722, 9.325, 10.286], [4.133, 2.859, 10.759], [6.018, 9.489, 11.121], [2.183, 6.984, 5.817], [3.866, 6.94, 7.858], [1.892, 2.37, 9.439], [10.091, 8.428, 9.569], [4.924, 3.237, 15.093], [9.058, 6.115, 8.526], [3.051, 9.277, 11.864], [5.565, 9.463, 7.45], [1.804, 0.98, 8.574], [0.188, 6.192, 10.716], [3.583, 2.873, 5.794], [0.832, 9.074, 6.456], [9.627, 3.269, 10.561], [8.568, 6.41, 7.016], [1.793, 10.093, 9.352], [7.041, 9.083, 8.012], [3.903, 4.361, 8.091], [9.287, 7.428, 12.595], [1.005, 6.893, 8.129], [4.42, 4.039, 6.577], [9.868, 6.897, 6.127], [6.883, 8.747, 12.324], [0.814, 0.443, 12.507], [9.535, 0.22, 5.448], [8.294, 2.97, 8.077], [1.66, 3.624, 11.609], [4.436, 8.976, 11.09], [8.001, 0.454, 5.98], [0.483, 0.132, 6.182], [3.167, 1.306, 6.003], [6.786, 10.088, 5.242], [8.024, 4.979, 6.393], [1.539, 8.402, 13.988], [0.679, 9.802, 13.714], [7.676, 7.361, 12.562], [7.524, 7.674, 7.258], [7.779, 2.079, 5.802], [0.487, 0.898, 7.629], [6.773, 9.167, 9.668], [10.133, 4.728, 12.732], [7.997, 10.326, 7.51], [5.934, 3.531, 6.784], [3.774, 6.914, 6.213], [8.23, 3.138, 9.695], [2.691, 3.492, 10.365], [1.799, 8.452, 11.156], [7.532, 3.424, 6.726], [5.855, 4.584, 12.108], [3.947, 5.738, 8.964], [5.308, 9.598, 5.853], [4.627, 8.132, 5.502], [0.841, 7.464, 6.605], [4.285, 0.281, 5.436], [7.365, 1.956, 10.351], [5.773, 0.449, 11.76], [10.451, 10.381, 11.238], [0.099, 3.366, 11.893], [4.343, 5.45, 5.749], [10.332, 6.832, 9.272], [6.378, 5.405, 10.769], [7.216, 4.406, 9.855], [1.88, 8.254, 15.6], [2.816, 5.124, 9.998], [5.235, 6.073, 9.866], [0.177, 1.935, 12.763], [1.712, 0.873, 5.371], [10.448, 6.306, 12.344], [2.414, 0.318, 12.058], [3.644, 3.084, 21.751], [6.446, 1.373, 18.42], [2.439, 3.02, 18.279], [8.845, 8.33, 23.705], [0.543, 8.267, 17.494], [10.141, 3.079, 23.334], [2.23, 8.332, 22.233], [4.893, 3.08, 23.335], [6.365, 10.08, 21.943], [3.356, 3.138, 16.473], [4.576, 5.977, 17.686], [8.894, 6.579, 21.748], [8.996, 10.002, 19.644], [8.844, 1.332, 23.705], [10.141, 6.579, 23.333], [10.143, 10.079, 23.334], [7.478, 1.33, 22.23], [3.334, 6.529, 16.196], [2.577, 8.339, 20.18], [3.843, 3.12, 19.709], [4.525, 0.246, 14.712], [8.893, 10.078, 21.748], [3.596, 8.333, 23.709], [6.33, 4.816, 18.331], [10.145, 10.302, 17.683], [3.595, 4.836, 23.709], [2.229, 4.833, 22.234], [3.522, 6.561, 19.557], [9.639, 8.334, 15.963], [0.786, 4.83, 23.756], [3.595, 1.333, 23.708], [8.845, 4.831, 23.706], [1.116, 6.582, 21.944], [7.084, 8.475, 16.076], [8.895, 3.08, 21.747], [6.038, 8.329, 23.753], [10.208, 1.254, 19.865], [6.367, 3.079, 21.945], [2.4, 1.189, 20.02], [4.893, 10.079, 23.334], [1.037, 1.322, 18.363], [7.264, 6.738, 18.129], [6.037, 1.329, 23.756], [7.856, 8.318, 20.204], [1.116, 3.08, 21.946], [1.116, 10.082, 21.945], [7.48, 4.83, 22.23], [7.704, 1.29, 20.054], [2.228, 1.331, 22.234], [8.939, 6.577, 19.579], [10.213, 8.285, 19.33], [7.478, 8.33, 22.23], [3.668, 10.024, 19.624], [2.469, 4.876, 20.076], [5.007, 3.064, 17.808], [3.644, 10.081, 21.75], [4.892, 6.579, 23.334], [6.365, 6.579, 21.943], [3.645, 6.583, 21.749], [4.999, 4.804, 19.833], [4.887, 10.469, 17.773], [0.787, 8.33, 23.757], [7.301, 6.504, 13.908], [7.535, 3.128, 18.264], [9.149, 3.143, 19.573], [4.412, 5.902, 14.692], [7.644, 4.924, 20.011], [0.787, 1.329, 23.758], [2.249, 9.841, 17.974], [6.037, 4.829, 23.756], [4.918, 8.279, 19.371], [10.155, 4.914, 19.712], [7.39, 6.535, 11.216], [5.87, 2.396, 11.544], [6.748, 2.607, 13.379], [2.427, 1.37, 16.257], [8.247, 6.81, 16.174], [9.819, 6.367, 17.526], [3.034, 8.651, 13.368], [4.97, 1.364, 19.84], [2.05, 6.815, 17.99], [2.262, 4.739, 16.264], [7.21, 1.083, 16.266], [3.468, 10.104, 16.288], [5.987, 1.506, 14.832], [1.039, 6.955, 13.391], [7.454, 9.988, 18.257], [10.431, 2.956, 17.98], [6.009, 8.501, 17.75], [7.088, 5.087, 16.06], [6.023, 4.877, 14.284], [4.336, 8.31, 16.497], [1.0, 4.795, 18.184], [8.473, 9.967, 16.442]]}, "structure_after_r2SCAN": {"cell_angstrom": [10.5, 10.5, 29.0], "elements": "O Si O Si O O O O O O Si O Si O O O O Si O Si O O O Si O O Si O O O O Si Si Si O O Si O Si O O O O O O O Si Si Si O Si O Si Si O Si O O O O Si O Si Si O O O O O O Si O O Hf O O Hf Hf Hf Hf O Hf O O Hf O Hf Hf Hf Hf O Hf O O O Hf O O Hf Hf O O O O O O O O O O O Hf Hf O O O O O Hf O Hf Hf O Hf Hf O O O Hf O O O O O O O Hf O O O O O O O O Sn O O Sn O O O O O O Sn Sn O O O Sn O Sn O Mg Mg", "tags": "0111001110100100101001000110011000001110001100011101000001111011111110112112122221121222211112211221122221221212112122212112111222211211111212111111111111111111111111", "positions_angstrom": [[3.092, 1.121, 7.608], [0.731, 9.311, 10.21], [4.101, 2.849, 10.682], [5.963, 9.394, 11.08], [2.183, 6.984, 5.817], [3.866, 6.94, 7.858], [1.855, 2.371, 9.428], [10.073, 8.416, 9.533], [4.626, 3.096, 14.782], [9.058, 6.115, 8.526], [3.024, 9.179, 11.845], [5.565, 9.463, 7.45], [1.804, 0.98, 8.574], [0.13, 6.128, 10.676], [3.583, 2.873, 5.794], [0.832, 9.074, 6.456], [9.634, 3.145, 10.53], [8.568, 6.41, 7.016], [1.827, 10.059, 9.29], [7.041, 9.083, 8.012], [3.903, 4.361, 8.091], [9.217, 7.333, 12.577], [1.005, 6.893, 8.129], [4.42, 4.039, 6.577], [9.868, 6.897, 6.127], [6.868, 8.739, 12.305], [0.8, 0.386, 12.436], [9.535, 0.22, 5.448], [8.294, 2.97, 8.077], [1.632, 3.618, 11.594], [4.411, 8.789, 11.106], [8.001, 0.454, 5.98], [0.483, 0.132, 6.182], [3.167, 1.306, 6.003], [6.786, 10.088, 5.242], [8.024, 4.979, 6.393], [1.378, 8.29, 13.841], [0.554, 9.693, 13.555], [7.606, 7.319, 12.543], [7.524, 7.674, 7.258], [7.779, 2.079, 5.802], [0.487, 0.898, 7.629], [6.758, 9.098, 9.65], [10.027, 4.626, 12.676], [7.997, 10.326, 7.51], [5.934, 3.531, 6.784], [3.774, 6.914, 6.213], [8.231, 3.064, 9.691], [2.66, 3.5, 10.345], [1.766, 8.404, 11.085], [7.532, 3.424, 6.726], [5.795, 4.513, 12.044], [3.947, 5.738, 8.964], [5.308, 9.598, 5.853], [4.627, 8.132, 5.502], [0.841, 7.464, 6.605], [4.285, 0.281, 5.436], [7.338, 1.868, 10.275], [5.603, 0.371, 11.582], [10.474, 10.416, 11.11], [0.081, 3.288, 11.87], [4.343, 5.45, 5.749], [10.323, 6.823, 9.257], [6.37, 5.35, 10.753], [7.26, 4.35, 9.898], [1.598, 8.129, 15.447], [2.799, 5.134, 9.986], [5.261, 6.017, 9.816], [0.197, 1.874, 12.742], [1.712, 0.873, 5.371], [10.349, 6.193, 12.286], [2.41, 0.23, 12.032], [3.226, 2.858, 21.464], [6.064, 1.162, 18.167], [2.06, 2.776, 17.935], [8.427, 8.105, 23.418], [0.205, 8.076, 17.261], [9.724, 2.854, 23.046], [1.812, 8.106, 21.945], [4.476, 2.854, 23.048], [5.947, 9.854, 21.656], [3.003, 2.886, 16.145], [4.215, 5.772, 17.418], [8.476, 6.353, 21.46], [8.611, 9.779, 19.387], [8.426, 1.107, 23.418], [9.724, 6.353, 23.046], [9.725, 9.853, 23.047], [7.061, 1.104, 21.942], [3.001, 6.325, 15.936], [2.169, 8.117, 19.881], [3.437, 2.888, 19.414], [4.309, 0.078, 14.519], [8.476, 9.853, 21.461], [3.178, 8.107, 23.422], [5.948, 4.599, 18.076], [9.775, 10.09, 17.443], [3.177, 4.611, 23.422], [1.811, 4.607, 21.946], [3.132, 6.344, 19.285], [9.328, 8.143, 15.72], [0.368, 4.604, 23.468], [3.177, 1.107, 23.421], [8.427, 4.606, 23.419], [0.699, 6.356, 21.657], [6.756, 8.269, 15.853], [8.477, 2.854, 21.46], [5.62, 8.103, 23.466], [9.826, 1.048, 19.61], [5.949, 2.854, 21.657], [2.009, 0.987, 19.736], [4.475, 9.853, 23.047], [0.632, 1.109, 18.11], [6.892, 6.523, 17.87], [5.62, 1.104, 23.469], [7.456, 8.1, 19.912], [0.698, 2.854, 21.659], [0.698, 9.856, 21.658], [7.062, 4.604, 21.943], [7.325, 1.07, 19.777], [1.811, 1.106, 21.947], [8.552, 6.361, 19.324], [9.829, 8.062, 19.074], [7.061, 8.105, 21.943], [3.275, 9.8, 19.354], [2.057, 4.648, 19.754], [4.624, 2.837, 17.499], [3.226, 9.856, 21.463], [4.475, 6.354, 23.046], [5.947, 6.354, 21.656], [3.227, 6.357, 21.462], [4.597, 4.561, 19.553], [4.525, 10.261, 17.533], [0.369, 8.105, 23.47], [7.171, 6.402, 13.825], [7.142, 2.915, 18.002], [8.75, 2.925, 19.307], [4.153, 5.842, 14.41], [7.244, 4.712, 19.735], [0.369, 1.104, 23.47], [1.888, 9.67, 17.706], [5.62, 4.603, 23.468], [4.524, 8.057, 19.106], [9.752, 4.693, 19.464], [7.322, 6.53, 11.18], [5.821, 2.302, 11.431], [6.652, 2.415, 13.248], [2.089, 1.124, 15.868], [7.933, 6.63, 15.945], [9.464, 6.154, 17.267], [2.914, 8.536, 13.332], [4.582, 1.166, 19.58], [1.684, 6.583, 17.7], [2.002, 4.521, 15.888], [6.904, 0.898, 16.064], [3.159, 9.899, 16.027], [5.72, 1.378, 14.631], [0.985, 6.812, 13.271], [7.076, 9.772, 18.006], [10.039, 2.749, 17.72], [5.668, 8.286, 17.517], [6.776, 4.88, 15.856], [5.739, 4.778, 14.137], [4.019, 8.109, 16.262], [0.628, 4.564, 17.982], [8.128, 9.767, 16.206]]}, "run_times": ["melt and quench of 2 cells with the learned potential PET-MAD, 64 runs (166 atoms): 2,126 to 6,181 s each on 4 vCPUs (AMD EPYC, Intel Xeon).", "r²SCAN relaxation, 127 runs (166 atoms): 137 to 1,280 s each on 16 vCPUs (AMD EPYC, Intel Xeon).", "HSE06 single point, 4 runs (166 atoms): 487 to 764 s each on 16 vCPUs (AMD EPYC, Intel Xeon)."]}